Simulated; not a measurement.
{"material": "amorphous SiO₂/largely crystalline HfO₂ with an oxide layer of 75% Ga and 25% Nd", "family": "dipole layers between amorphous silica and largely crystalline hafnia", "design": {"dopant": "Ga", "codopant": "Nd", "share": 25}, "added_cations_1e14_per_cm2": {"Ga": 5.44, "Nd": 1.81}, "method": "Learned potentials made this structure. NEP89 quenched the two films, and PET-MAD relaxed them, and then, with every mass set to 25 u, melted the middle of the stack at 5000 K, held it at 3200 K for 4.5 ps, cooled it to 1400 K in 9 ps and then to 100 K, and relaxed it. r²SCAN in our DFT code at 500 eV (PAW, Γ point, dipole correction) then relaxed it for up to 12 steps, towards 0.12 eV/Å. Atoms tagged 0 stayed where the potentials put them, and those tagged 2 moved as one body. The undoped stacks' and crystalline oxides' values were calculated beforehand in our DFT code, with the same PAW files. A threshold shift is the vacuum step of a blank, which is the same stack with a layer of HfO₂, less this stack's. The learned potential is poor for open 4f shells, so it melted La in place of Nd, and only the DFT relaxation tells the two apart. There Nd is trivalent, with its 4f electrons held in the core, so their levels are left out of the gap.", "check_against_measurements": "This method missed its check: for six elements, differences between mean shifts were 0.32 V off, where 0.25 was allowed and predicting no change gives 0.44. That supports a large change's direction, and not its size. The other quantities are unchecked. No measured shift was compared for Ga. No measured shift was compared for Nd.", "limits": "There is no silicon channel, gate metal or fixed charge, and the layer was put at the interface by hand. The potentials have no explicit long-range electrostatics. PET-MAD's energies favour large dipoles more than r²SCAN's do, so it probably exaggerates differences between layers. The slab's free faces can set its gap. The melt's height is fixed by an assumed volume for each oxide, which the added thickness mostly repeats.", "note": "This is one small glass. Its step scatters from glass to glass by 0.6 to 1.2 V, depending on the layer, so only the mean of many is a prediction. A state's shares are as our DFT code divides it among the atoms, and another division would give other shares.", "caution": "Some of these results are doubtful; see the notes after them.", "zero_of_the_shifts": "The blank only adds HfO₂ to HfO₂, which should shift nothing, yet its vacuum step lies 0.26 ± 0.05 V from that of the stack with no layer, for an unknown cause. So the zero of these shifts is unsure by about that much, and those from the blank were mostly more negative than the measured ones. This layer's mean shift is negative from the blank and positive from the stack with no layer, so the calculation doesn't show which way it moves a threshold.", "threshold_shift_of_all_cells_V": {"mean": -0.177, "standard_error": 0.075, "cells": 128, "mean_from_the_stack_with_no_layer": 0.088}, "r2SCAN": {"vacuum_step_hafnia_less_silica_eV": -1.469, "slab_gap_eV": 4.025, "highest_filled_state_shares": {"O": 0.95, "Si": 0.0, "Hf": 0.03, "Ga": 0.01, "Nd": 0.0}, "lowest_empty_state_shares": {"O": 0.55, "Si": 0.02, "Hf": 0.24, "Ga": 0.17, "Nd": 0.02}, "threshold_shift_V": 0.735, "largest_force_left_eV_per_angstrom": 0.065, "dopants": {"Ga": {"effective_coordination_number": 3.95, "oxygen_bond_angstrom": 1.862, "share_of_its_oxygens_on_Si": 0.41, "share_of_its_oxygens_on_Hf": 0.59}, "Nd": {"effective_coordination_number": 4.63, "oxygen_bond_angstrom": 2.357, "share_of_its_oxygens_on_Si": 0.2, "share_of_its_oxygens_on_Hf": 0.7}}, "Si_O_Si_bridges": 43, "oxygens_on_one_Si": 10, "O_O_bonds": 0}, "structure_from_the_learned_potentials": {"cell_angstrom": [10.5, 10.5, 29.0], "elements": "O O Si O O O O O O O Si O O O Si Si O O Si Si O O Si Si O O Si O Si Si O Si Si Si Si Si O Si Si O Si O Si O O O O O Si O O O O O O Si O O O O O O O Si O O Si O O O O O O Hf Hf Hf O O O Hf O O O O O Hf O O O Hf Hf Hf O O O Hf O O O O O Hf O O O O O O O Hf O O O O Hf O Hf O O Hf Hf O O O Hf O O O O O Hf O Hf Hf Hf Hf O Hf O O O Hf O Hf Ga O Ga Ga O Nd O O Ga O Nd Ga O Ga O O O O O O", "tags": "10100010110100101111011010000011100011111111101011110000100000100001011122112221211122111112122221211212212122121111121221112222222111121112222111111111111111111111", "positions_angstrom": [[8.542, 8.688, 10.202], [10.096, 2.97, 6.221], [1.277, 9.639, 11.42], [10.276, 7.886, 8.344], [8.275, 9.634, 7.701], [0.673, 5.413, 7.462], [8.334, 4.689, 10.557], [6.567, 9.819, 5.556], [0.353, 3.978, 10.973], [10.311, 9.338, 12.04], [7.968, 6.648, 6.57], [7.172, 2.386, 12.908], [10.433, 0.871, 7.765], [6.603, 4.826, 8.562], [5.211, 5.781, 12.296], [10.237, 1.318, 6.211], [2.18, 0.207, 12.251], [2.246, 2.863, 16.954], [8.474, 1.585, 12.229], [1.506, 5.127, 10.928], [8.426, 7.992, 5.714], [4.723, 1.67, 13.0], [5.72, 2.849, 12.287], [3.906, 7.888, 8.12], [2.21, 8.342, 11.462], [9.047, 0.356, 5.586], [1.273, 0.52, 8.596], [5.052, 3.951, 6.74], [8.095, 9.594, 6.088], [8.754, 8.41, 8.652], [6.078, 3.229, 10.732], [3.787, 8.075, 11.22], [3.036, 2.813, 9.731], [2.573, 0.771, 6.056], [4.541, 2.48, 7.191], [5.128, 10.182, 6.221], [2.232, 2.108, 13.862], [0.918, 3.833, 16.324], [8.7, 9.206, 11.728], [5.772, 6.63, 13.56], [6.781, 4.625, 10.151], [3.909, 6.522, 11.7], [3.055, 1.536, 12.617], [2.721, 4.383, 10.044], [5.912, 3.799, 15.701], [2.347, 10.496, 7.492], [7.918, 0.128, 11.814], [4.578, 6.407, 7.971], [9.492, 3.619, 10.228], [10.48, 2.871, 15.46], [6.184, 5.843, 11.012], [8.963, 2.215, 10.815], [7.896, 7.128, 8.139], [5.435, 1.147, 6.903], [3.135, 2.264, 6.395], [9.962, 4.317, 7.183], [9.68, 1.409, 13.231], [4.354, 2.448, 8.798], [2.32, 7.533, 7.881], [6.473, 6.124, 6.213], [8.878, 5.3, 6.46], [1.109, 0.936, 5.376], [4.109, 8.364, 9.651], [0.96, 6.769, 8.356], [9.624, 3.639, 8.63], [4.681, 8.892, 7.106], [5.628, 5.337, 7.363], [1.787, 1.986, 9.123], [3.78, 10.468, 5.297], [1.614, 5.581, 12.466], [3.285, 2.274, 11.217], [1.055, 10.083, 9.869], [5.872, 5.7, 21.692], [7.127, 2.198, 23.274], [0.738, 2.174, 19.583], [6.026, 2.33, 19.565], [8.595, 5.702, 21.879], [5.873, 2.199, 21.692], [5.835, 0.449, 23.649], [3.594, 7.427, 18.169], [5.833, 7.455, 23.648], [10.035, 9.314, 17.797], [3.568, 0.133, 15.915], [2.126, 8.958, 17.502], [0.58, 3.951, 23.64], [9.712, 7.45, 22.167], [5.187, 9.023, 17.819], [2.0, 7.522, 19.641], [7.843, 2.248, 18.409], [0.847, 9.168, 19.487], [8.818, 0.557, 17.877], [7.129, 9.197, 23.274], [5.235, 0.485, 20.028], [3.348, 2.201, 21.888], [5.876, 9.195, 21.69], [9.71, 3.95, 22.166], [0.581, 0.45, 23.641], [7.898, 5.586, 18.086], [8.597, 9.199, 21.88], [7.223, 3.991, 19.976], [7.238, 7.407, 19.772], [4.459, 7.453, 22.178], [9.967, 7.501, 20.004], [8.277, 7.448, 23.697], [3.022, 3.95, 23.7], [4.689, 7.476, 19.963], [5.834, 3.953, 23.649], [2.027, 3.77, 19.598], [8.274, 3.95, 23.692], [1.872, 9.199, 23.274], [9.962, 3.931, 20.014], [0.58, 7.45, 23.641], [7.64, 7.851, 16.578], [4.842, 2.397, 17.939], [6.244, 5.681, 19.64], [0.072, 1.548, 17.767], [1.986, 0.618, 17.039], [0.623, 5.694, 21.684], [5.068, 4.248, 12.841], [1.873, 5.698, 23.272], [7.129, 5.7, 23.273], [4.988, 5.588, 18.056], [0.049, 4.289, 17.675], [1.578, 5.011, 15.453], [9.71, 0.451, 22.168], [3.345, 9.203, 21.888], [3.021, 0.451, 23.703], [3.346, 5.702, 21.886], [0.62, 2.198, 21.686], [8.276, 0.449, 23.695], [4.461, 0.451, 22.179], [7.404, 0.364, 16.389], [8.685, 7.598, 18.31], [0.543, 8.317, 16.054], [6.016, 9.14, 19.643], [4.462, 3.953, 22.177], [1.977, 0.508, 19.145], [3.553, 3.97, 18.301], [0.03, 6.899, 17.609], [0.622, 9.196, 21.686], [8.593, 2.2, 21.88], [1.874, 2.2, 23.272], [3.02, 7.45, 23.701], [0.842, 5.748, 19.228], [1.253, 6.234, 14.114], [1.067, 6.324, 9.92], [3.732, 8.82, 15.331], [8.674, 3.972, 18.653], [2.476, 5.706, 18.007], [5.503, 1.745, 15.594], [7.904, 8.293, 12.781], [4.788, 8.97, 12.109], [6.494, 9.254, 16.456], [4.236, 7.28, 16.236], [6.204, 5.92, 15.889], [0.531, 1.541, 14.375], [9.955, 0.459, 20.026], [6.158, 8.448, 13.183], [4.699, 3.914, 20.041], [5.579, 9.229, 14.799], [10.275, 7.151, 14.728], [7.752, 9.638, 18.823], [2.149, 8.019, 14.77], [0.716, 10.482, 15.57]]}, "structure_after_r2SCAN": {"cell_angstrom": [10.5, 10.5, 29.0], "elements": "O O Si O O O O O O O Si O O O Si Si O O Si Si O O Si Si O O Si O Si Si O Si Si Si Si Si O Si Si O Si O Si O O O O O Si O O O O O O Si O O O O O O O Si O O Si O O O O O O Hf Hf Hf O O O Hf O O O O O Hf O O O Hf Hf Hf O O O Hf O O O O O Hf O O O O O O O Hf O O O O Hf O Hf O O Hf Hf O O O Hf O O O O O Hf O Hf Hf Hf Hf O Hf O O O Hf O Hf Ga O Ga Ga O Nd O O Ga O Nd Ga O Ga O O O O O O", "tags": "10100010110100101111011010000011100011111111101011110000100000100001011122112221211122111112122221211212212122121111121221112222222111121112222111111111111111111111", "positions_angstrom": [[8.607, 8.766, 10.19], [10.096, 2.97, 6.221], [1.402, 9.68, 11.406], [10.276, 7.886, 8.344], [8.275, 9.634, 7.701], [0.673, 5.413, 7.462], [8.385, 4.692, 10.562], [6.567, 9.819, 5.556], [0.403, 3.965, 10.951], [10.435, 9.431, 12.035], [7.968, 6.648, 6.57], [7.244, 2.419, 12.914], [10.433, 0.871, 7.765], [6.603, 4.826, 8.562], [5.334, 5.821, 12.301], [10.237, 1.318, 6.211], [2.308, 0.285, 12.181], [2.676, 3.06, 16.729], [8.551, 1.606, 12.259], [1.545, 5.122, 10.863], [8.426, 7.992, 5.714], [4.847, 1.698, 12.959], [5.803, 2.889, 12.25], [3.906, 7.888, 8.12], [2.319, 8.376, 11.504], [9.047, 0.356, 5.586], [1.273, 0.52, 8.596], [5.052, 3.951, 6.74], [8.095, 9.594, 6.088], [8.754, 8.41, 8.652], [6.16, 3.236, 10.701], [3.89, 8.1, 11.23], [3.047, 2.828, 9.709], [2.573, 0.771, 6.056], [4.541, 2.48, 7.191], [5.128, 10.182, 6.221], [2.378, 2.223, 13.788], [1.342, 4.024, 16.136], [8.845, 9.234, 11.719], [5.983, 6.676, 13.515], [6.836, 4.643, 10.137], [4.015, 6.569, 11.764], [3.19, 1.597, 12.577], [2.728, 4.407, 9.934], [6.309, 3.975, 15.494], [2.347, 10.496, 7.492], [8.013, 0.125, 11.903], [4.578, 6.407, 7.971], [9.53, 3.612, 10.228], [10.781, 3.148, 15.316], [6.248, 5.876, 10.976], [9.028, 2.201, 10.829], [7.896, 7.128, 8.139], [5.435, 1.147, 6.903], [3.135, 2.264, 6.395], [9.962, 4.317, 7.183], [9.719, 1.5, 13.313], [4.354, 2.448, 8.798], [2.32, 7.533, 7.881], [6.473, 6.124, 6.213], [8.878, 5.3, 6.46], [1.109, 0.936, 5.376], [4.145, 8.362, 9.646], [0.96, 6.769, 8.356], [9.624, 3.639, 8.63], [4.681, 8.892, 7.106], [5.628, 5.337, 7.363], [1.791, 1.969, 9.164], [3.78, 10.468, 5.297], [1.75, 5.559, 12.379], [3.395, 2.383, 11.204], [1.127, 10.046, 9.846], [6.402, 5.908, 21.466], [7.656, 2.406, 23.047], [1.23, 2.392, 19.359], [6.518, 2.524, 19.329], [9.125, 5.91, 21.652], [6.402, 2.407, 21.465], [6.364, 0.657, 23.422], [4.077, 7.628, 17.968], [6.363, 7.663, 23.422], [10.496, 9.486, 17.608], [4.002, 0.37, 15.676], [2.591, 9.172, 17.285], [1.11, 4.159, 23.414], [10.241, 7.658, 21.94], [5.656, 9.239, 17.613], [2.499, 7.744, 19.428], [8.345, 2.425, 18.211], [1.341, 9.377, 19.261], [9.303, 0.737, 17.653], [7.659, 9.405, 23.047], [5.735, 0.688, 19.812], [3.877, 2.409, 21.661], [6.405, 9.403, 21.464], [10.239, 4.158, 21.939], [1.11, 0.658, 23.414], [8.382, 5.772, 17.873], [9.126, 9.407, 21.653], [7.728, 4.182, 19.761], [7.728, 7.602, 19.556], [4.989, 7.661, 21.952], [10.466, 7.693, 19.786], [8.806, 7.656, 23.47], [3.551, 4.158, 23.474], [5.192, 7.675, 19.75], [6.363, 4.161, 23.422], [2.56, 3.929, 19.368], [8.804, 4.158, 23.466], [2.402, 9.407, 23.047], [10.462, 4.141, 19.812], [1.109, 7.658, 23.414], [8.08, 8.021, 16.382], [5.33, 2.566, 17.7], [6.75, 5.868, 19.416], [0.544, 1.752, 17.554], [2.429, 0.842, 16.809], [1.153, 5.902, 21.458], [5.166, 4.285, 12.808], [2.403, 5.906, 23.046], [7.658, 5.908, 23.047], [5.483, 5.794, 17.833], [0.529, 4.487, 17.514], [2.023, 5.204, 15.289], [10.24, 0.659, 21.941], [3.874, 9.411, 21.661], [3.55, 0.659, 23.476], [3.875, 5.91, 21.66], [1.149, 2.406, 21.459], [8.806, 0.657, 23.469], [4.991, 0.659, 21.953], [7.828, 0.546, 16.2], [9.161, 7.789, 18.104], [0.998, 8.522, 15.854], [6.51, 9.339, 19.42], [4.991, 4.161, 21.95], [2.464, 0.725, 18.907], [4.05, 4.161, 18.054], [0.518, 7.086, 17.41], [1.152, 9.404, 21.459], [9.123, 2.407, 21.653], [2.404, 2.408, 23.046], [3.549, 7.658, 23.475], [1.334, 5.966, 19.013], [1.578, 6.375, 13.96], [1.054, 6.34, 9.917], [4.15, 9.031, 15.157], [9.175, 4.162, 18.437], [2.973, 5.903, 17.816], [5.977, 1.88, 15.415], [8.115, 8.235, 12.731], [4.936, 9.003, 12.063], [6.943, 9.416, 16.228], [4.695, 7.489, 16.042], [6.634, 6.079, 15.744], [0.684, 1.719, 14.292], [10.456, 0.661, 19.802], [6.369, 8.485, 13.052], [5.21, 4.118, 19.796], [5.979, 9.428, 14.616], [10.671, 7.372, 14.547], [8.243, 9.838, 18.622], [2.58, 8.225, 14.592], [1.05, 10.671, 15.424]]}, "notes_on_the_results": {"known_limit": "Where our DFT code holds a lanthanide's 4f shell in the core, it uses pslibrary's PAW files with an added f projector. That projector was set by agreement with VASP, so a repeat in VASP isn't wholly independent. "}, "run_times": ["melt and quench of 2 cells with the learned potential PET-MAD, 64 runs (164 atoms): 2,640 to 5,559 s each on 4 vCPUs (AMD EPYC, Intel Xeon).", "r²SCAN relaxation in our DFT code, 128 runs (164 atoms): 117 to 1,167 s each on 16 vCPUs (AMD EPYC, Intel Xeon).", "HSE06 single point in our DFT code, 4 runs (164 atoms): 481 to 775 s each on 16 vCPUs (AMD EPYC, Intel Xeon)."]}